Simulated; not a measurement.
{"formula": "La2Co5Zn12", "space_group": "R-3m", "property": "orbital make-up of the electronic states", "method": {"name": "r²SCAN, with Löwdin's projections of the states", "program": "our DFT code", "known_error": "In our tests on 61 crystals, our DFT code and VASP agreed within 0.05 eV on a centre and 1 point on a share nine times in ten, but another choice of orbitals often changes a share by 10 to 60% of itself, and typically moves a centre by 0.1 eV, or by 0.3 for an early metal's d and 0.7 for a metal's p."}, "notes": ["Our DFT code projects the states on free atoms' orbitals, made orthogonal by Löwdin's method, and our own script averages over energy, so counts and shares are approximate.", "A shell's centre is the mean energy of the middle 80% of its filled states, over all its element's atoms, and its marks are the means around their 10% and 90% points. Its count includes its share of the bonds, so a formally empty shell has one too.", "In our tests against measurement (in arXiv:1505.05245 and arXiv:2007.11150), r²SCAN put the d states of Zn and Cd 1.6 to 3.2 eV too high.", "Energies are from the Fermi level, and states are counted down to −12 eV, or −17 for La 5d and Zn 3d. A shell may have gaps between its marks, so its centre is a mean and needn't be a level. Weight in a distant band can pull a mark far out, and the centre too.", "Densities of states are of both spins, and are converged to about 5%, except beside narrow peaks and in dips. Those at the Fermi level are averaged over about 0.1 eV, so beside a steep edge they take in its tail.", "The rest of the states lies in shells that aren't named, such as most elements' outer s, or in no orbital, as between the atoms. Most metals' empty p shells aren't projected on, so their neighbours' counts and shares take in part of that weight.", "The d shell of La is wide enough to take in part of the neighbours' states, so its weight in the filled states and at the Fermi level can be too high.", "The f shell of La is empty in the free atom, so its count is mixed in from other states, and its weight in the filled states and at the Fermi level depends much on the projection.", "The remaining notes are on the crystal's structure and ground state.", "r²SCAN puts the magnetic metals Cr, Fe and Co too low in energy beside many of their compounds, so one that has been made can seem unstable, most of all where that element is among its competing phases.", "r²SCAN can give a metal moments that are too large, or that the real one lacks, and can choose the wrong order."], "structure": {"cell": {"a": 8.848, "c": 12.865}, "sites": [["La", "6c", 0, 0, 0.3337], ["Co", "6c", 0, 0, 0.1003], ["Co", "9d", 0.5, 0, 0.5], ["Zn", "18f", 0.2825, 0, 0], ["Zn", "18h", 0.1621, 0.8379, 0.1814]], "relaxed_in": "r²SCAN", "starting_structure": "a calculated one from the Alexandria database"}, "values": {"filled_shells": {"La 5d": {"electrons_per_atom": 3.1, "centre_eV": -2.24, "lower_mark_eV": -6.6, "upper_mark_eV": -0.3}, "La 4f": {"electrons_per_atom": 0.2, "centre_eV": -1.73, "lower_mark_eV": -5.7, "upper_mark_eV": -0.2}, "Co 3d": {"electrons_per_atom": 7.9, "centre_eV": -2.39, "lower_mark_eV": -4.0, "upper_mark_eV": -0.9}, "Zn 3d": {"electrons_per_atom": 10.0, "centre_eV": -7.51, "lower_mark_eV": -8.1, "upper_mark_eV": -7.0}}, "states_at_the_fermi_level_per_eV_per_atom": 0.44, "mean_states_per_eV_per_atom_in_ranges_from_the_fermi_level": {"−1.5 to 0 eV": 0.67, "−0.3 to 0 eV": 0.56, "0 to 0.3 eV": 0.69, "0 to 1.5 eV": 0.54}, "shares_at_the_fermi_level_percent": {"Co 3d": 44, "La 5d": 19, "La 4f": 2, "Zn 3d": 1, "the rest": 34}, "states_at_the_fermi_level_per_eV_per_atom_of_its_element": {"La 5d": 0.78, "La 4f": 0.079, "Co 3d": 0.73, "Zn 3d": 0.01}}, "ground_state": {"method": "r²SCAN", "program": "our DFT code", "energy_above_hull_meV_per_atom": 72, "magnetic_order": "ferromagnetic"}, "notes_on_the_results": {"notes": ["Within 1.5 eV of the Fermi level the density of states, per eV and atom and averaged over about 0.1 eV, is highest (0.99) at −1.45 eV. Within 1.5 eV of the Fermi level it is lowest (0.34) at the upper end of that range.", "The remaining notes are on the crystal's structure and ground state.", "The search of magnetic orders also led to another form, with space group C2/m and 15.34 Å³ per atom, which is 3 meV per atom lower."]}, "run_times": {"this_property": ["Our DFT code, r²SCAN single point with density of states (19 atoms, 6×6×6 k-mesh, 10×10×10 k-mesh for the density of states, spin-polarised): 10 min on 16 vCPUs (Intel Xeon)."]}}